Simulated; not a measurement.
{"formula": "Hf3Si2", "space_group": "P4/mbm", "property": "optical response and colour of a metal", "method": {"name": "r²SCAN", "program": "dft", "known_error": "In our tests on 21 metals, its reflectance near 633 nm missed the measured one by 4 percentage points in the median, but by 19 to 28 in copper, TiN and AuAl₂, and in an earlier test by 38 in VN."}, "notes": ["The spectrum is that of independent particles, without local fields or spin–orbit coupling. The free electrons' damping isn't calculated, but taken as 0.1 eV. The transitions between bands are smeared by 0.1 eV, and their lifetimes, which would smooth peaks and dips, are left out.", "A reflectance is a flat surface's at normal incidence, and the colour is that of its mirror reflection in daylight. They and ε are means over polarisations. The film is free-standing and has that mean ε, and the sunlight is AM1.5G. The sphere is far smaller than the wavelength, and a value for a range is a mean over photon energy.", "The lowest plasmon is taken as the first energy at which ε₁ rises through zero with an ε₂ under 2, or under 5 if that zero is sharp. The strongest peak of energy loss can lie far higher. Over 8 eV ε₁ often grazes zero, so the plasmon can be many eV wide, and another zero could have counted. Its energy hasn't been tested against measurement."], "structure": {"cell": {"a": 7.001, "c": 3.659}, "sites": [["Hf", "2a", 0, 0, 0], ["Hf", "4h", 0.1731, 0.6731, 0.5], ["Si", "4g", 0.3765, 0.8765, 0]], "relaxed_in": "r²SCAN", "starting_structure": "a calculated one from the Materials Project"}, "values": {"unscreened_plasma_energy_of_free_electrons_eV": 3.58, "least_unscreened_plasma_energy_over_polarisations_eV": 3.32, "polarisation_of_plasmon_and_onset": "along c", "lowest_plasmon_eV": 18.75, "interband_onset_eV": null, "reflectance_percent": {"450 nm": 44, "550 nm": 48, "633 nm": 49, "650 nm": 48}, "permittivity_at_633_nm": {"ε1": 6.3, "ε2": 18}, "interband_ε2": {"0.5 eV": 52, "0.75 eV": 42, "1 eV": 25, "1.25 eV": 18, "1.5 eV": 18, "2 eV": 19, "3 eV": 13, "5 eV": 11}, "colour_CIELAB": {"L*": 75, "a*": 0, "b*": 4, "C*": 4}, "sunlight_absorbed_by_an_opaque_piece_percent": 48, "daylight_through_a_10_nm_film_percent": 26, "width_of_hyperbolic_range_eV": 0.0, "absorption_of_a_small_sphere_in_water_um2_per_um3": {"400 to 700 nm": 14, "700 to 1350 nm": 6.1}, "mean_interband_ε2_from_800_to_2500_nm": 29}, "ground_state": {"method": "r²SCAN", "program": "dft", "energy_above_hull_meV_per_atom": 0, "magnetic_order": "none"}, "notes_on_the_results": {"notes": ["The free electrons' plasma energy is 3.58 eV (3.3 across c and 4.1 along c). The plasmon is given for light polarised along c, where the crystal conducts best. That polarisation's ε₁ first rises through zero at 1.18 eV, but with an ε₂ of 16 that is too damped to count as a plasmon. The lowest zero that is sharp, or has little loss, is the plasmon at 18.75 eV.", "For light polarised along c, the ε₂ of the transitions between bands is already over 1 at 0.3 eV, the lowest energy that is looked at, so no onset is given. A clear window, in which it stays under 1 just above the plasmon, is looked for only where the plasmon lies under 5 eV.", "The absorption of a small sphere of it in water has no strong, clear peak between 0.5 and 5 eV, but rises to 40 μm² per μm³ by 5 eV. The sphere's plasmon needs ε₁ near −3.5 and a small ε₂.", "From 5.82 eV to 6.43 eV, ε₁ is negative for one polarisation and positive for another, and that is the widest of several such stretches. But to count as hyperbolic it has to be larger in size than ε₂ in both, and no such range is 0.05 eV wide. Within that stretch it comes nearest at 6.16 eV, where ε is 0.81 + 9.1i across c and −0.94 + 9.6i along c."]}, "run_times": {"this_property": ["r²SCAN single point with independent-particle optics (10 atoms, 350 k-points, 83 empty bands): 24 min on 4 vCPUs (Intel Xeon)."]}}